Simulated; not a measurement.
{"formula": "Hf3CoBi", "space_group": "P2_1/m", "property": "relaxed structure and formation energy", "method": {"name": "r²SCAN", "program": "our DFT code", "known_error": "On compounds other than oxides and halides in our tests, it missed measured formation enthalpies by 0.06 eV per atom and volumes by 1.6% on average. Its competing phases and elements may have used any of our builds. Put on one zero, their energies agreed within 0.13 meV per atom in nine of ten, but about one magnetic run in fifty ended in another state."}, "notes": ["The values with spin–orbit coupling rest on a further run, with no atom moved. All the others leave it out. In our tests on six compounds, our DFT code and VASP differed by 0.01 eV per atom on average in the coupling's effect on the formation energy.", "The hull is built from a list of measured and predicted phases of these elements, in the same method. Most of those were relaxed by a learned potential and then loosely by DFT, which in a few left the potential's cell as it was.", "In our tests the cohesive energies of 22 transition metals missed by 0.4 eV per atom on average, and a compound carries its elements' errors in proportion.", "Without spin–orbit coupling, which lowers free atoms of Tl, Pb, Bi and Po, the cohesive energy is too high.", "The states at the Fermi level are averaged over about 0.1 eV.", "A label such as Hf1 counts that element's sites, in the structure's order.", "Our list of phases has no other structure of this formula, so none was compared.", "r²SCAN puts the magnetic metals Cr, Fe and Co too low in energy beside many of their compounds, so one that has been made can seem unstable, most of all where that element is among its competing phases. In our tests, the formation energies of CoSb, Co₂P, Zr₂Co, HfCo₂, FeGe, FeSi and Cr₃Si lay about 0.1 to 0.2 eV per atom above measured ones, but those of Pt's alloys with Cr or Fe (CrPt₃, FePt, FePt₃ and Fe₃Pt) lay about as far below."], "structure": {"cell": {"a": 7.636, "b": 3.925, "c": 7.652, "beta": 115.15}, "sites": [["Hf", "2e", 0.023, 0.25, 0.2131], ["Hf", "2e", 0.3261, 0.25, 0.9163], ["Hf", "2e", 0.6978, 0.25, 0.4084], ["Co", "2e", 0.0745, 0.25, 0.5872], ["Bi", "2e", 0.6669, 0.25, 0.7885]], "relaxed_in": "r²SCAN", "before_relaxation": {"source": "a calculated one from the Alexandria database", "space_group": "P2_1/m", "cell": {"a": 7.676, "b": 3.935, "c": 7.718, "beta": 115.18}, "sites": [["Hf", "2e", 0.0215, 0.25, 0.2132], ["Hf", "2e", 0.3264, 0.25, 0.9161], ["Hf", "2e", 0.6976, 0.25, 0.4082], ["Co", "2e", 0.0732, 0.25, 0.5879], ["Bi", "2e", 0.6672, 0.25, 0.7879]]}}, "values": {"formation_energy_eV_per_atom": -0.231, "energy_above_hull_meV_per_atom": 86, "cohesive_energy_eV_per_atom": 5.45, "band_gap_eV": 0.0, "states_at_fermi_level_per_eV_per_atom": 0.66, "unenhanced_sommerfeld_coefficient_mJ_per_K2_per_mol_of_atoms": 1.56, "density_g_per_cm3": 12.85, "volume_Å3_per_atom": 20.76, "magnetic_order": "none", "formation_energy_with_spin_orbit_eV_per_atom": -0.221, "band_gap_with_spin_orbit_eV": 0.0, "states_at_fermi_level_with_spin_orbit_per_eV_per_atom": 0.69, "dimensions_of_bonding": 3, "is_polar": false, "nearest_neighbours_Å": {"Co–Co": 2.37, "Hf–Co": 2.43, "Hf–Bi": 2.98}, "neighbours": {"Hf1": "3 Co (1 at 2.72 and 2 at 2.78 Å), 3 Bi (2 at 3.08 and 1 at 3.23 Å) and 7 Hf (2 at 3.11, 3 at 3.40 and 2 at 3.69 Å)", "Hf2": "1 Co at 2.43 Å, 3 Bi (2 at 2.98 and 1 at 3.15 Å) and 7 Hf (6 at 3.11 and 1 at 3.63 Å)", "Hf3": "3 Co at 2.61 Å, 3 Bi (1 at 3.02 and 2 at 3.21 Å) and 6 Hf (2 at 3.11, 3 at 3.40 and 1 at 3.63 Å)", "Co": "2 Co at 2.37 Å and 7 Hf at 2.43 to 2.78 Å", "Bi": "9 Hf at 2.98 to 3.23 Å"}, "shortest_distances_of_other_pairs_Å": {"Bi–Bi": 3.93}, "lowest_mixture_of_other_formulas": [{"formula": "Hf6CoBi2", "space_group": "P-62m", "share_of_atoms": 0.45, "formation_energy_eV_per_atom": -0.271, "structure_is_from": "the Materials Project"}, {"formula": "Hf4CoBi2", "space_group": "I4/mcm", "share_of_atoms": 0.35, "formation_energy_eV_per_atom": -0.323, "structure_is_by_analogy": true}, {"formula": "HfCo", "space_group": "Pm-3m", "share_of_atoms": 0.2, "formation_energy_eV_per_atom": -0.412, "structure_is_from": "the Materials Project"}], "energy_above_that_mixture_meV_per_atom": 86}, "notes_on_the_results": {"notes": ["DFT reaches this structure both by itself and after a learned potential has taken the relaxation's first steps. No distortion of lower symmetry was looked for, except any that an order of spins or orbitals brings, so the crystal may be unstable against one.", "The formation energy is relative to hcp Hf, ferromagnetic fcc Co (lower in r²SCAN than its usual form) and rhombohedral Bi.", "No lower state came from starting with parallel or opposed spins. The first, coarse run had moments, which died in the relaxation."]}, "run_times": {"relaxation_and_ground_state": ["The learned potential PET-OMat, first guess at the structure, which DFT may not use (10 atoms): 12 s on 4 vCPUs (AMD EPYC).", "Our DFT code, r²SCAN single point, 5 runs (10 atoms): from 14 s (168 k-points, light settings) to 61 s (48 k-points, spin-polarised) on 4 vCPUs, summing to 2.9 min.", "Our DFT code, r²SCAN single point, 15 runs: from 8 s (10 atoms, 144 k-points, spin-polarised, light settings) to 80 s (20 atoms, 84 k-points, spin-polarised, light settings) on 16 vCPUs, summing to 6.8 min.", "Our DFT code, r²SCAN relaxation, 3 runs (10 atoms): from 20 s (80 k-points, 5 steps) to 2.2 min (180 k-points, spin-polarised, 11 steps) on 16 vCPUs (Intel Xeon), summing to 4.5 min.", "Our DFT code, r²SCAN single point with band energies (10 atoms, 200 k-points, bands at 299 k-points): 40 s on 16 vCPUs (Intel Xeon).", "Our DFT code, r²SCAN single point with density of states (10 atoms, 96 k-points, 768-point k-mesh for the density of states): 21 s on 16 vCPUs (Intel Xeon).", "Our DFT code, r²SCAN+SOC single point with density of states (10 atoms, 96 k-points, 768-point k-mesh for the density of states): 39 s on 16 vCPUs (AMD EPYC).", "Together these used 3.7 vCPU-hours."]}}